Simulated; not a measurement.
{"formula": "Pb2ZrTiO6", "space_group": "R3m", "property": "a dopant's or impurity's charge states, levels and formation energy", "of": {"defect": "Cd on Pb's site", "site": ["Pb", "3a", 0, 0, 0.4975]}, "series": ["Guests on Pb's site in Pb2ZrTiO6 (R3m)", "Cd on Pb's site in different crystals"], "results": {"r²SCAN": {"method": {"name": "r²SCAN supercell at one k-point, searched from several starting structures in PBEsol, corrected for its size, and set against HSE06's band edges", "program": "VASP 6.6.1 for the supercells and the alignment of the band edges, and our DFT code for the host's permittivities, gap in HSE06 and competing phases, with our own scripts for the search, the relaxations and the size correction", "known_error": "As it's run here, against 16 measured levels of s and p elements on a site (12 in Si or Ge), this method was 0.09 eV off on average, or 7% of the gap (34% at worst), where guessing mid-gap is 31% off. That passed our mark. It gave no value for 2 more. The tests of the method as it's run here weren't blind: the calculation, and our rules for which values count, were refined after results on those cases had been seen, though nothing was fitted to them. Formation energies were checked only for 8 interstitial 3d metals in Si, and were 0.43 eV (16%) from measured ones on average, and mostly too low.", "formation_energies": "They are VASP's, and aren't shifted to our DFT code's, since no repeat in that code gave one. Only one of the host's elements is set by our DFT code's formation energy of the host. VASP's PAW files here are lighter, and on 247 binary compounds such files' formation energies differed from our DFT code's by 2% on average, but by up to 0.6 eV an ion in oxides."}, "values": {"stable_charges": null, "transition_levels": null, "formation_energy_with_fermi_level_at_valence_band_top_eV": null, "formation_energy_with_fermi_level_in_mid_gap_eV": null}}, "HSE06": {"method": {"name": "HSE06 supercell at one k-point, with the atoms relaxed from where r²SCAN left them after a search in PBEsol, and also from where the other hybrid did, and corrected for its size", "program": "Our DFT code, after the semilocal runs in VASP 6.6.1, with our own scripts for the search, the relaxations and the size correction", "known_error": "As it's run here, against 18 measured levels of s and p elements on a site (13 in Si or Ge), this method was 0.08 eV off on average, or 9% of the gap (36% at worst), and mostly too high, where guessing mid-gap is 32% off. That passed our mark. The tests of the method as it's run here weren't blind: the calculation, and our rules for which values count, were refined after results on those cases had been seen, though nothing was fitted to them."}, "values": {"stable_charges": null, "transition_levels": null}}, "DD-RSH-CAM": {"method": {"name": "DD-RSH-CAM supercell at one k-point, with the atoms relaxed from where r²SCAN left them after a search in PBEsol, and also from where the other hybrid did, and corrected for its size", "program": "Our DFT code, after the semilocal runs in VASP 6.6.1, with our own scripts for the search, the relaxations and the size correction", "known_error": "As it's run here, against 16 measured levels of s and p elements on a site (13 in Si or Ge), this method was 0.10 eV off on average, or 10% of the gap (42% at worst), and mostly too high, where guessing mid-gap is 31% off. That passed our mark. It gave no value for 2 more. The tests of the method as it's run here weren't blind: the calculation, and our rules for which values count, were refined after results on those cases had been seen, though nothing was fitted to them."}, "values": {"stable_charges": null, "transition_levels": null}}}, "explaining_quantities": {"about": "These are for the first supercell, and the charges that came out stable, except those whose energy is only an estimate. Each functional relaxes from the last one's structure, and stops once it's predicted to gain under 8 meV more (16 in r²SCAN, after its first step), so distances may be a few hundredths of an Å off its own minimum, or still the last one's. One k-point can split bonds that should be equal, by as much as 6% for a soft centre in a narrow gap, and so a splitting of that size doesn't show a real distortion. A guest's move off its site may be false too. Orbitals are Kohn–Sham ones at the supercell's one k-point, which misses the band edges, and count from that functional's own valence-band top with no correction for the cell's charge, so they aren't transition levels. The nearest atoms needn't all be bonded.", "host_band_edges_on_r²SCAN's_structure_with_the_mean_potentials_aligned": {"r²SCAN": {"valence_band_top_eV": 0.0, "conduction_band_bottom_eV": 2.99}, "HSE06": {"valence_band_top_eV": -0.43, "conduction_band_bottom_eV": 3.45}}, "r²SCAN": {"moments_and_shares": "within VASP's atomic spheres", "nearest_atoms_of_the_replaced_atom_Å": {"O": [2.5, 2.5, 2.5, 2.88, 2.89, 2.89, 2.91, 2.91, 2.91]}, "by_charge": {"+2": {"is_settled": false, "nearest_atoms_Å": {"O": [2.24, 2.31, 2.34, 2.4, 2.5, 2.97, 2.98, 3.21, 3.22]}, "guest_off_its_site_Å": 0.38, "largest_move_of_a_host_atom_Å": 1.68, "the_cell's_moment_μB": 0, "highest_filled_orbital": {"percent_on_the_guest": 0}, "lowest_empty_orbital": {"eV": 2.99, "percent_on_the_guest": 2}}, "0": {"is_settled": false, "nearest_atoms_Å": {"O": [2.32, 2.33, 2.37, 2.49, 2.56, 2.82, 3.08], "Zr": [3.21], "Ti": [3.22]}, "guest_off_its_site_Å": 0.31, "largest_move_of_a_host_atom_Å": 0.49, "the_cell's_moment_μB": 0, "highest_filled_orbital": {"eV": -0.19, "percent_on_the_guest": 0}, "lowest_empty_orbital": {"eV": 3.03, "percent_on_the_guest": 1}}, "-2": {"is_settled": false, "nearest_atoms_Å": {"O": [2.87, 2.88, 2.89, 2.98, 3.0, 3.0, 3.04, 3.04, 3.06, 3.14, 3.15, 3.17]}, "largest_move_of_a_host_atom_Å": 0.22, "the_cell's_moment_μB": 0, "highest_filled_orbital": {"eV": 2.22, "percent_on_the_guest": 49}, "lowest_empty_orbital": {"eV": 3.05, "percent_on_the_guest": 0}}}}, "HSE06": {"moments_and_shares": "Hirshfeld's and Voronoi's, in our DFT code", "nearest_atoms_of_the_replaced_atom_Å": {"O": [2.47, 2.47, 2.48, 2.89, 2.9, 2.9, 2.92, 2.92, 2.93]}, "by_charge": {"+4": {"is_settled": false, "nearest_atoms_Å": {"O": [2.26, 2.28, 2.4, 2.41, 2.75, 2.93, 3.19], "Ti": [3.1]}, "guest_off_its_site_Å": 0.47, "largest_move_of_a_host_atom_Å": 1.54, "the_cell's_moment_μB": 0, "highest_filled_orbital": {"percent_on_the_guest": 0}, "lowest_empty_orbital": {"eV": 1.88, "percent_on_the_guest": 1}}, "+3": {"is_settled": false, "nearest_atoms_Å": {"O": [2.27, 2.28, 2.31, 2.38, 2.41, 2.87, 3.08], "Ti": [3.16], "Zr": [3.18]}, "guest_off_its_site_Å": 0.55, "largest_move_of_a_host_atom_Å": 1.78, "the_cell's_moment_μB": 1, "moment_on_the_guest_μB": 0.01, "highest_filled_orbital": {"percent_on_the_guest": 0}, "lowest_empty_orbital": {"eV": 1.47, "percent_on_the_guest": 2}}, "+2": {"is_settled": false, "nearest_atoms_Å": {"O": [2.25, 2.31, 2.31, 2.38, 2.45, 2.97, 2.99, 3.22], "Zr": [3.21]}, "guest_off_its_site_Å": 0.42, "largest_move_of_a_host_atom_Å": 1.68, "the_cell's_moment_μB": 0, "highest_filled_orbital": {"eV": -0.28, "percent_on_the_guest": 0}, "lowest_empty_orbital": {"eV": 3.97, "percent_on_the_guest": 2}}, "0": {"is_settled": false, "nearest_atoms_Å": {"O": [2.3, 2.38, 2.39, 2.43, 2.58, 2.71, 3.22], "Ti": [3.18], "Zr": [3.19]}, "guest_off_its_site_Å": 0.37, "largest_move_of_a_host_atom_Å": 0.42, "the_cell's_moment_μB": 0, "highest_filled_orbital": {"eV": -0.25, "percent_on_the_guest": 0}, "lowest_empty_orbital": {"eV": 3.92, "percent_on_the_guest": 30}}, "-1": {"is_settled": false, "nearest_atoms_Å": {"O": [2.47, 2.55, 2.6, 2.84, 2.89, 2.93, 3.0, 3.05, 3.09]}, "guest_off_its_site_Å": 0.08, "the_cell's_moment_μB": 1, "moment_on_the_guest_μB": 0.53, "highest_filled_orbital": {"eV": 2.37, "percent_on_the_guest": 50}, "lowest_empty_orbital": {"eV": 3.77, "percent_on_the_guest": 39}}, "-2": {"is_settled": false, "nearest_atoms_Å": {"O": [2.86, 2.86, 2.88, 2.99, 3.01, 3.01, 3.04, 3.04, 3.06, 3.16, 3.17, 3.19]}, "guest_off_its_site_Å": 0.28, "largest_move_of_a_host_atom_Å": 0.23, "the_cell's_moment_μB": 0, "highest_filled_orbital": {"eV": 2.44, "percent_on_the_guest": 49}, "lowest_empty_orbital": {"eV": 4.01, "percent_on_the_guest": 0}}}}, "DD-RSH-CAM": {"moments_and_shares": "Hirshfeld's and Voronoi's, in our DFT code", "nearest_atoms_of_the_replaced_atom_Å": {"O": [2.44, 2.45, 2.45, 2.89, 2.9, 2.9, 2.92, 2.92, 2.93]}, "by_charge": {"+4": {"is_settled": false, "nearest_atoms_Å": {"O": [2.28, 2.33, 2.34, 2.44, 2.55, 2.74, 3.0], "Ti": [3.04], "Zr": [3.21]}, "guest_off_its_site_Å": 0.5, "largest_move_of_a_host_atom_Å": 1.56, "the_cell's_moment_μB": 0, "highest_filled_orbital": {"eV": -0.2, "percent_on_the_guest": 0}, "lowest_empty_orbital": {"eV": 2.49, "percent_on_the_guest": 1}}, "+3": {"is_settled": false, "nearest_atoms_Å": {"O": [2.27, 2.28, 2.31, 2.37, 2.4, 2.86, 3.09], "Ti": [3.15], "Zr": [3.17]}, "guest_off_its_site_Å": 0.57, "largest_move_of_a_host_atom_Å": 1.8, "the_cell's_moment_μB": 1, "moment_on_the_guest_μB": 0.0, "highest_filled_orbital": {"eV": -0.25, "percent_on_the_guest": 0}, "lowest_empty_orbital": {"eV": 2.43, "percent_on_the_guest": 2}}, "+2": {"is_settled": false, "nearest_atoms_Å": {"O": [2.27, 2.31, 2.32, 2.37, 2.41, 2.96, 2.98, 3.22], "Zr": [3.2]}, "guest_off_its_site_Å": 0.43, "largest_move_of_a_host_atom_Å": 1.7, "the_cell's_moment_μB": 0, "highest_filled_orbital": {"percent_on_the_guest": 0}, "lowest_empty_orbital": {"eV": 4.58, "percent_on_the_guest": 8}}, "0": {"is_settled": false, "nearest_atoms_Å": {"O": [2.27, 2.36, 2.44, 2.45, 2.51, 2.66, 3.17], "Ti": [3.12], "Zr": [3.19]}, "guest_off_its_site_Å": 0.49, "largest_move_of_a_host_atom_Å": 0.3, "the_cell's_moment_μB": 0, "highest_filled_orbital": {"eV": -0.28, "percent_on_the_guest": 0}, "lowest_empty_orbital": {"eV": 4.33, "percent_on_the_guest": 39}}, "-1": {"is_settled": false, "nearest_atoms_Å": {"O": [2.46, 2.54, 2.6, 2.81, 2.89, 2.93, 3.01, 3.04, 3.11]}, "the_cell's_moment_μB": 1, "moment_on_the_guest_μB": 0.53, "highest_filled_orbital": {"eV": 2.54, "percent_on_the_guest": 50}, "lowest_empty_orbital": {"eV": 4.28, "percent_on_the_guest": 41}}, "-2": {"is_settled": false, "nearest_atoms_Å": {"O": [2.85, 2.86, 2.87, 2.99, 3.0, 3.0, 3.02, 3.04, 3.05, 3.17, 3.18, 3.19]}, "guest_off_its_site_Å": 0.3, "largest_move_of_a_host_atom_Å": 0.22, "the_cell's_moment_μB": 0, "highest_filled_orbital": {"eV": 2.62, "percent_on_the_guest": 49}, "lowest_empty_orbital": {"eV": 4.67, "percent_on_the_guest": 0}}}}}, "structure": {"host": {"relaxed_in": "r²SCAN", "relaxed_by": "our DFT code", "cell": {"a": 5.734, "c": 14.243}, "sites": [["Pb", "3a", 0, 0, 0], ["Pb", "3a", 0, 0, 0.4975], ["Zr", "3a", 0, 0, 0.7297], ["Ti", "3a", 0, 0, 0.2297], ["O", "9b", 0.1667, 0.8333, 0.2936], ["O", "9b", 0.1768, 0.8232, 0.7988]], "starting_structure": "a calculated one from the Materials Project"}, "defect_in_r²SCAN": {"supercell_vectors_Å": [[5.734, -6.621, -4.748], [-2.867, 8.276, -4.748], [5.734, 6.621, 4.748]], "the_16_nearest_atoms_from_the_guest_by_charge_Å": {"+2, not settled": [["O", -0.36, 2.2, -0.16], ["O", 0.9, -2.07, -0.47], ["O", -0.44, -1.36, 1.85], ["O", 2.31, 0.49, -0.44], ["O", 1.11, 1.16, 1.91], ["O", -1.82, 1.19, 2.02], ["O", -1.75, -2.38, -0.42], ["O", 1.23, -0.48, -2.92], ["O", -1.77, 2.66, -0.38], ["Ti", -0.35, -3.09, 0.91], ["Zr", -0.19, 0.17, 3.24], ["O", -3.23, 0.32, -0.38], ["O", -1.61, -0.64, -2.79], ["Zr", 2.61, -1.42, -1.47], ["Ti", 2.71, 1.83, 0.97], ["O", -0.21, 1.95, -2.92]], "0, not settled": [["O", 0.84, -2.1, -0.54], ["O", 0.93, 2.07, -0.53], ["O", 1.3, 0.69, 1.86], ["O", -0.47, -1.63, 1.82], ["O", -1.61, 0.99, 1.73], ["O", 2.77, 0.13, -0.5], ["O", -3.03, 0.14, -0.54], ["Zr", -0.29, 0.03, 3.2], ["Ti", 2.62, 1.67, 0.86], ["O", 1.2, -0.64, -2.96], ["O", -1.8, -2.71, -0.49], ["O", -2.0, 2.67, -0.53], ["Ti", -0.34, -3.27, 0.86], ["Zr", 2.6, -1.61, -1.52], ["O", -0.47, 1.7, -3.0], ["O", -1.65, -0.92, -2.94]], "-2, not settled": [["O", -1.55, 0.87, 2.25], ["O", -0.04, -1.77, 2.26], ["O", 1.57, 0.88, 2.26], ["O", 1.4, -2.63, -0.1], ["O", 1.6, 2.54, -0.14], ["O", -1.62, 2.53, -0.14], ["O", -3.03, 0.13, -0.12], ["O", 3.03, 0.17, -0.17], ["O", -1.43, -2.7, -0.1], ["O", 1.5, -0.74, -2.65], ["O", -1.42, -0.81, -2.69], ["O", 0.03, 1.7, -2.68], ["Zr", -2.72, -1.55, -1.16], ["Zr", -0.01, 3.2, -1.16], ["Zr", 2.79, -1.6, -1.15], ["Zr", 0.05, 0.06, 3.47]]}}}, "notes": {"on all the methods": ["Charges from +4 to −2 were calculated, in a supercell of 60 atoms whose images lie 10.0 Å apart. There, at one mean-value k-point, away from Γ, VASP relaxed 58 defect structures with PBEsol, and then, with r²SCAN, the best at each charge that the defect held. A relaxation stops, often at its first step in the second functional, once it is predicted to gain under 4 meV more in the first or 8 meV in the second (16 after its first step), and that gain is counted. One that runs out of steps may have up to 50 meV left. The size correction (after Kumagai and Oba) uses a static permittivity of 30 to 177 by axis. Each of two sites of Pb had its own search through the charges. The numbers here are for the site Pb2, on which the defect costs least in PBEsol at a charge of 0.", "The levels on the other site are only for information, and are from r²SCAN's energies, counted from HSE06's valence-band top. On Pb1 it costs 0.09 eV more in mid-gap, and has (+1/0) at 0.29 eV; (0/−2) at 3.02 eV.", "An electron that might trap itself beside it wasn't sought.", "This Cd has no valence electron left to give once the defect's charge is 0, so at +2 the further holes are on the host's atoms.", "Only the nearest neighbours are listed, so longer bonds may be left out.", "An element's sites are numbered in the order in which the structure lists them.", "Every value leaves out spin–orbit coupling, which in r²SCAN narrows the host's gap by 0.03 eV (1%).", "The host was relaxed with its symmetry kept. On a coarser k-mesh that both codes took, VASP's gap with the supercell's PAW files differs from our DFT code's in HSE06 by −0.056 eV (−1.4%), and in DD-RSH-CAM by +0.013 eV (+0.3%). The conduction-band bottom is set by our DFT code's gap, so depths below it from VASP's cells would change by as much against VASP's own.", "DD-RSH-CAM's share of exact exchange comes from the electronic permittivity in r²SCAN, and wasn't made self-consistent. Fitted to the screening in the random-phase approximation on r²SCAN's bands, its inverse range is 1.40 Å⁻¹.", "The search can miss a lower structure. In the quickest 59 settled defects of a random sample, twelve further random starting structures at each charge that they held lowered the least energy at some Fermi level by over 0.1 eV in 8, in r²SCAN's first supercell, and by up to 1.3 eV (26% of that gap). This record's search had no such random structures.", "To scale any error here, 0.1 eV is 2.6% of this crystal's gap in HSE06. The tests and other runs of ours that the methods' notes cite mostly used earlier builds of the programs."], "on r²SCAN": ["The band edges are HSE06's, by our DFT code, 3.9 eV apart, with the top placed by VASP. Aligned by the mean electrostatic potential, HSE06's valence-band top lies 0.43 eV below r²SCAN's, and its conduction-band bottom 0.46 eV above r²SCAN's, whose gap is 2.99 eV with the supercell's settings. Unless it is said below, a deep level stays put while those edges move, so its depth changes by that edge's shift.", "The defect's levels aren't settled, since at a charge of +4 a rearrangement reached the far half of the cell. Started from the same rearrangement, the perfect supercell gains nothing that matters in PBEsol, so the rearrangement is the defect's own, and reaches too far for this cell.", "The study goes on without counting those runs of the defect, so none of the numbers below is settled. As the Fermi level rises through the gap, the defect's charge goes from +2 to 0, then −2. (+2/0) lies 0.31 eV above the valence-band top and 3.57 eV below the conduction-band bottom. It takes more than one electron at once, but there the charge +1 lies 0.05 eV higher with its hole self-trapped (and its self-interaction taken out), so near that a negative U isn't shown. (0/−2) lies 3.10 eV above the valence-band top and 0.78 eV below the conduction-band bottom. It takes more than one electron at once, but there the charge −1 lies 0.04 eV higher, so near that a negative U isn't shown.", "At a charge of 0, it has 7 O at 2.32 to 3.08 Å, where Pb had 9 O at 2.48 to 2.90 Å (of which 2 O are now 3.29 to 3.38 Å away), and lies 0.3 Å off the site. At a charge of +2, it has 6 O at 2.24 to 2.98 Å, where Pb had 9 O at 2.48 to 2.90 Å (of which 3 O are now 2.97 to 3.26 Å away), and lies 0.4 Å off the site, and one O atom has moved 1.7 Å off its site, and two O have formed a bond of 1.49 Å. At a charge of −2, it has 12 O at 2.87 to 3.17 Å and 4 Zr at 3.34 to 3.47 Å, where Pb had 11 O at 2.48 to 3.34 Å and 2 Zr at 3.31 to 3.61 Å, and lies 0.3 Å off the site.", "Formation energy, not settled: 0.88 eV with the Fermi level in mid-gap (0.26 eV at the valence-band top and −0.68 eV at the conduction-band bottom), under the conditions of growth that favour the defect most, with chemical potentials, counted from the elements at 0 K, of −1.42 eV for Cd and −1.39 eV for Pb, in equilibrium with solid PbO from the Materials Project and solid CdO from the Materials Project. Where the energy is below zero, the defect would form until it had moved the Fermi level. These energies put the crystal 31 meV per atom above its competing phases of other formulas, so it is taken as level with them, which narrows the chemical potentials' range or fixes them.", "At a charge of −2 the defect can capture a hole from the valence-band top, which frees 3.06 eV. Its luminescence isn't settled, since its levels aren't, so these numbers are only for information. The atoms then move, by 6.5 amu^½ Å in mass-weighted distance, and give 0.82 eV to phonons, so the emission peaks at 2.24 eV. Of that relaxation, 0.31 eV is the correction for the cell's size, mostly for the ions' polarisation beyond it. The motion and its forces are only those within the cell. By the forces that set off that motion, the phonons' mean energy is 40 meV, and so the Huang–Rhys factor is 20. That makes the band 0.43 eV wide at half its height in the cold, and 0.53 eV at 300 K. The two states' parabolas cross 1.5 eV up, which is the classical barrier to capture without light. Any error in HSE06's gap passes into these energies. This capture is at the level (−1/−2), 3.06 eV above the valence-band top and 0.82 eV below the conduction-band bottom. That isn't among the levels above, since the state at a charge of −1 misses being stable by 0.04 eV where it comes nearest. In that state, with one unpaired electron and 50% of the atoms' spin on one Cd, it has 7 O at 2.52 to 2.98 Å, where Pb had 9 O at 2.48 to 2.90 Å (of which 2 O are now 3.16 Å away).", "At a charge of +4 at least one starting structure didn't settle, or moved atoms too far out for this cell, and is left out.", "These further numbers aren't settled. A state at a charge of +4 isn't counted, since a rearrangement reached the far half of the cell. If it is counted, then by r²SCAN's own states, at +4, +3, +2, 0, −1 and −2, without the trapped one, (+4/0) lies 0.34 eV above the valence-band top. A carrier in a wide orbital is counted from its band edge there, and moves with it from r²SCAN to HSE06. The energy of so spread a hole depends on the cell. At its one k-point, the perfect crystal's highest filled level lies 0.29 eV below the valence-band top.", "The chemical potentials rest on energies at 0 K in r²SCAN, by our DFT code, of the elements, the host and any competing phases, each relaxed within its symmetry and searched for lower magnetic states in small cells. Those phases were picked from lists of known and predicted crystals by earlier calculations and learned potentials' estimates, so one may have been missed. Unmeasured cells that seem to be only the host with a little of the guest weren't counted.", "The formation energy depends only on the difference between the two chemical potentials, and other pairs may give the same."], "on HSE06": ["The defect's levels aren't settled, since at a charge of +4 a rearrangement reached the far half of the cell. Started from the same rearrangement, the perfect supercell gains nothing that matters in PBEsol, so the rearrangement is the defect's own, and reaches too far for this cell. The study goes on without counting those runs of the defect, so none of the numbers below is settled.", "Our DFT code then relaxed the perfect cell and ten of the defect's structures in HSE06, on the same lattice. The perfect cell's atoms moved by up to 0.04 Å, which gained 0.07 eV, and the defect's structures were given the same moves beforehand. The valence-band top and the gap of 3.92 eV are HSE06's by our DFT code for the crystal's own cell, whose atoms were relaxed likewise, but on a k-mesh and with its symmetry kept. That widened the gap by 0.04 eV.", "At each structure's end our DFT code searched for a lower electronic state, with the net spin free. The atoms were held in that search, so it can miss a state that is lower only once they have moved. For the states that count it found none more than 0.03 eV lower.", "At a charge of +1 the defect was also relaxed from the structure and spin that it has in DD-RSH-CAM, which gave no clearly lower state that it holds tightly. At a charge of 0 the defect was also relaxed from the structure and spin that it has in DD-RSH-CAM, which gave no clearly lower state that it holds tightly.", "As the Fermi level rises through the gap, the defect's charge goes from +4 to +3, then +2, then 0, then −1, then −2. (+4/+3) lies 0.17 eV above the valence-band top and 3.75 eV below the conduction-band bottom. (+3/+2) lies 0.27 eV above the valence-band top and 3.65 eV below the conduction-band bottom. (+2/0) lies 0.48 eV above the valence-band top and 3.44 eV below the conduction-band bottom. It takes more than one electron at once (negative U), and there the charge +1 lies 0.43 eV higher. (0/−1) lies 3.09 eV above the valence-band top and 0.83 eV below the conduction-band bottom. (−1/−2) lies 3.15 eV above the valence-band top and 0.77 eV below the conduction-band bottom.", "Counting from the valence-band top, the study from r²SCAN's energies, in HSE06's gap of 3.88 eV on r²SCAN's structure, has (+2/0) at 0.31 eV; (0/−2) at 3.10 eV.", "At a charge of 0, it has 6 O at 2.30 to 2.71 Å, where Pb had 9 O at 2.44 to 2.92 Å (of which 3 O are now 3.22 to 3.39 Å away), and lies 0.4 Å off the site. At a charge of −1, with one unpaired electron and 53% of the atoms' spin on one Cd, it has 9 O at 2.47 to 3.09 Å, where Pb had 9 O at 2.44 to 2.92 Å. At a charge of +2, it has 6 O at 2.25 to 2.99 Å, where Pb had 9 O at 2.44 to 2.92 Å (of which 3 O are now 2.97 to 3.35 Å away), and lies 0.4 Å off the site, and one O atom has moved 1.7 Å off its site, and two O have formed a bond of 1.45 Å. At a charge of −2, it has 12 O at 2.86 to 3.19 Å and 4 Zr at 3.33 to 3.48 Å, where Pb had 10 O at 2.44 to 3.37 Å and 2 Zr at 3.29 to 3.62 Å, and lies 0.3 Å off the site. At a charge of +3, with one unpaired electron and 88% of the atoms' spin on two O, it has 6 O at 2.27 to 2.87 Å, where Pb had 9 O at 2.44 to 2.92 Å (of which 3 O are now 3.08 to 3.46 Å away), and lies 0.6 Å off the site, and one O atom has moved 1.8 Å off its site, and two O have formed a bond of 1.31 Å.", "The defect's own relaxation in HSE06 gained 0.14 eV at +4, 0.41 eV at +3, 0.07 eV at +2, 0.06 eV at +1, 0.09 eV at 0, 0.15 eV at −1 and 0.03 eV at −2.", "At a charge of +2 the defect can capture an electron from the conduction-band bottom, which frees 3.01 eV. Its luminescence isn't settled, since its levels aren't, so these numbers are only for information. The atoms then move, by 16.5 amu^½ Å in mass-weighted distance, and give 2.77 eV to phonons, so the emission peaks at 0.23 eV. Of that relaxation, 0.03 eV is the correction for the cell's size, mostly for the ions' polarisation beyond it. The motion and its forces are only those within the cell. By the forces that set off that motion, the phonons' mean energy is 28 meV, and so the Huang–Rhys factor is 100. That makes the band 0.65 eV wide at half its height in the cold, and 0.93 eV at 300 K. The two states' parabolas cross 0.00 eV up, which is the classical barrier to capture without light. Any error in HSE06's gap passes into these energies. This capture is at the level (+2/+1), 0.91 eV above the valence-band top and 3.01 eV below the conduction-band bottom. That isn't among the levels above, since the state at a charge of +1 misses being stable by 0.43 eV where it comes nearest. In that state, with one unpaired electron and 70% of the atoms' spin on one Pb and three O, it has 6 O at 2.43 to 2.53 Å, where Pb had 9 O at 2.44 to 2.92 Å (of which 3 O are now 3.17 to 3.21 Å away).", "At a charge of +4 at least one starting structure didn't settle, or moved atoms too far out for this cell, and is left out. That near the valence-band top, and at so high a charge, (+4/+3) and (+3/+2) may not lie in the gap at all, given the error of the correction for the cell's size.", "These further numbers aren't settled. Another state at a charge of +4 isn't counted, since a rearrangement reached the far half of the cell before the hybrid's own relaxation. If it is counted, then by HSE06's own states, at +4, +3, +2, +1, 0, −1 and −2, (+4/0) lies 0.63 eV above the valence-band top."], "on DD-RSH-CAM": ["The defect's levels aren't settled, since at a charge of +4 a rearrangement reached the far half of the cell. Started from the same rearrangement, the perfect supercell gains nothing that matters in PBEsol, so the rearrangement is the defect's own, and reaches too far for this cell. The study goes on without counting those runs of the defect, so none of the numbers below is settled.", "Our DFT code then relaxed the perfect cell and ten of the defect's structures in DD-RSH-CAM, on the same lattice. The perfect cell's atoms moved by up to 0.06 Å, which gained 0.17 eV, and the defect's structures were given the same moves beforehand. The valence-band top and the gap of 4.42 eV are DD-RSH-CAM's by our DFT code for the crystal's own cell, whose atoms were relaxed likewise, but on a k-mesh and with its symmetry kept. That widened the gap by 0.05 eV. DD-RSH-CAM's share of exact exchange falls from 100% at short range to 16% at long range, which is the inverse of the crystal's electronic permittivity, and is half way between at 0.3 Å. Where a band edge is made of d levels whose shell isn't full, DD-RSH-CAM's gap can be far too wide: by 1 to 3 eV in the monoxides from MnO to NiO (Liu et al., 2020, J. Phys.: Condens. Matter 32, 015502). In our tests it is 0.7 eV too wide in TiO₂, whose shell is empty, and in LiCoO₂, whose cobalt has no moment, it is 6.5 eV where HSE06 gives 4.2.", "At each structure's end our DFT code searched for a lower electronic state, with the net spin free. The atoms were held in that search, so it can miss a state that is lower only once they have moved. For the states that count it found none more than 0.03 eV lower.", "At a charge of +1 the defect was also relaxed from the structure and spin that it has in HSE06, which gave no clearly lower state that it holds tightly. At a charge of 0 the defect was also relaxed from the structure and spin that it has in HSE06, which gave no clearly lower state that it holds tightly.", "As the Fermi level rises through the gap, the defect's charge goes from +4 to +3, then +2, then 0, then −1, then −2. (+4/+3) lies 0.10 eV above the valence-band top and 4.31 eV below the conduction-band bottom. (+3/+2) lies 0.71 eV above the valence-band top and 3.71 eV below the conduction-band bottom. (+2/0) lies 0.80 eV above the valence-band top and 3.62 eV below the conduction-band bottom. It takes more than one electron at once (negative U), and there the charge +1 lies 0.37 eV higher. (0/−1) lies 3.40 eV above the valence-band top and 1.02 eV below the conduction-band bottom. (−1/−2) lies 3.49 eV above the valence-band top and 0.92 eV below the conduction-band bottom.", "Counting from the valence-band top, the study from r²SCAN's energies, in HSE06's gap of 3.9 eV, has (+2/0) at 0.31 eV; (0/−2) at 3.10 eV. That puts (+2/0) 3.57 eV and (0/−2) 0.78 eV below HSE06's conduction-band bottom.", "At a charge of 0, it has 6 O at 2.27 to 2.66 Å, where Pb had 9 O at 2.42 to 2.92 Å (of which 3 O are now 3.17 to 3.46 Å away), and lies 0.5 Å off the site. At a charge of −1, with one unpaired electron and 52% of the atoms' spin on one Cd, it has 9 O at 2.46 to 3.11 Å, where Pb had 9 O at 2.42 to 2.92 Å. At a charge of +2, it has 6 O at 2.27 to 2.98 Å, where Pb had 9 O at 2.42 to 2.92 Å (of which 3 O are now 2.96 to 3.39 Å away), and lies 0.4 Å off the site, and one O atom has moved 1.7 Å off its site, and two O have formed a bond of 1.44 Å. At a charge of −2, it has 12 O at 2.85 to 3.19 Å and 4 Zr at 3.33 to 3.48 Å, where Pb had 9 O at 2.42 to 2.92 Å and 2 Zr at 3.27 to 3.63 Å, and lies 0.3 Å off the site. At a charge of +3, with one unpaired electron and 92% of the atoms' spin on two O, it has 6 O at 2.27 to 2.86 Å, where Pb had 9 O at 2.42 to 2.92 Å (of which 3 O are now 3.09 to 3.51 Å away), and lies 0.6 Å off the site, and one O atom has moved 1.8 Å off its site, and two O have formed a bond of 1.29 Å.", "The defect's own relaxation in DD-RSH-CAM gained 0.32 eV at +4, 0.72 eV at +3, 0.16 eV at +2, 0.53 eV at +1, 0.29 eV at 0, 0.26 eV at −1 and 0.05 eV at −2.", "Its luminescence isn't settled, since its levels aren't, so these numbers are only for information. An atom moves by 1.5 Å or more, even to the nearest copy of the final structure. By the forces that set off that motion, the phonons' mean energy is 41 meV, and so the Huang–Rhys factor is 65. That makes the band 0.77 eV wide at half its height in the cold, and 0.95 eV at 300 K. The two states' parabolas cross 0.03 eV up, which is the classical barrier to capture without light. Any error in DD-RSH-CAM's gap passes into these energies. That isn't among the levels above, since the state at a charge of +1 misses being stable by 0.37 eV where it comes nearest. In that state, with one unpaired electron and 80% of the atoms' spin on one O, it has 5 O at 2.25 to 2.50 Å, where Pb had 9 O at 2.42 to 2.92 Å (of which 4 O are now 2.93 to 3.54 Å away), and lies 0.6 Å off the site.", "At a charge of +4 at least one starting structure didn't settle, or moved atoms too far out for this cell, and is left out. That near the valence-band top, and at so high a charge, (+4/+3) may not lie in the gap at all, given the error of the correction for the cell's size.", "These further numbers aren't settled. Another state at a charge of +4 isn't counted, since a rearrangement reached the far half of the cell before the hybrid's own relaxation. If it is counted, then by DD-RSH-CAM's own states, at +4, +3, +2, +1, 0, −1 and −2, (+4/+2) lies 0.73 eV above the valence-band top."]}, "run_times": ["HSE06 single point, with a search for lower states, in our DFT code, 2 runs (60 atoms): 232 to 1,853 s each on 8 vCPUs (AMD EPYC).", "HSE06 relaxation, with a search for lower states, in our DFT code, 13 runs (60 atoms): 218 to 2,058 s each on 8 vCPUs (AMD EPYC, Intel Xeon).", "HSE06 band edges of the host in our DFT code (10 atoms): 26 s on 16 vCPUs (AMD EPYC).", "HSE06 relaxation of the host's own cell in our DFT code (10 atoms): 149 s on 8 vCPUs (Intel Xeon).", "HSE06 band edges of the host in our DFT code (10 atoms): 80 s on 8 vCPUs (Intel Xeon).", "DD-RSH-CAM single point, with a search for lower states, in our DFT code, 2 runs (60 atoms): 562 to 5,415 s each on 8 vCPUs (AMD EPYC, Intel Xeon).", "DD-RSH-CAM relaxation, with a search for lower states, in our DFT code, 13 runs (60 atoms): 348 to 10,783 s each on 8 vCPUs (AMD EPYC, Intel Xeon).", "DD-RSH-CAM band edges of the host in our DFT code (10 atoms): 46 s on 16 vCPUs (AMD EPYC).", "DD-RSH-CAM relaxation of the host's own cell in our DFT code (10 atoms): 126 s on 8 vCPUs (AMD EPYC).", "DD-RSH-CAM band edges of the host in our DFT code (10 atoms): 94 s on 8 vCPUs (AMD EPYC)."]}